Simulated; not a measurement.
{"formula": "Ba3Al4O9", "space_group": "P-1", "property": "point defect", "of": {"defect": "interstitial Ba"}, "method": {"name": "r²SCAN supercell at one k-point, searched from several starting structures in PBEsol, relaxed in VASP, given its energies by single points in our DFT code, corrected for its size, and set against HSE06's band edges", "program": "VASP 6.6.1 for the supercells' structures, with our DFT code for their energies, our DFT code for the band edges and the permittivity, and pydefect 0.10.1 for the correction", "known_error": "This sort of defect wasn't checked systematically, but donors' levels deeper than 0.1 eV were 0.4 eV from measured ones on average, and anion vacancies' 0.6 eV; formation energies were 0.5 eV off for Schottky and Frenkel pairs, nearly all in halides, and a like calculation of neutral oxygen vacancies was 0.8 eV off. All those tests but the oxygen vacancies' had VASP's energies for the supercells, and not our DFT code's. The cells weren't relaxed again in our DFT code, which would usually change the energies only slightly."}, "notes": ["Charges from +2 to −2 were calculated, in a supercell of 96 atoms whose images lie 12.1 Å apart. There, at one mean-value k-point, away from Γ, VASP relaxed 14 defect structures with PBEsol, and then, with r²SCAN, the best at each charge that the defect held. A relaxation stops, often at its first step in the second functional, once it is predicted to gain under 4 meV more in the first or 8 meV in the second, and that gain is counted. One that runs out of steps may have up to 50 meV left. The size correction (after Kumagai and Oba) uses a static permittivity of 8.7 to 10.1 by axis.", "Only its likeliest places were calculated, so a lower one may have been missed. Only the nearest neighbours are listed, so longer bonds may be left out. HSE06 often makes so wide a gap too narrow, by a few tenths of an eV or, in the widest, by over 2 eV, so levels may lie further from one edge or both than is given, and one just inside the true gap may be missed. The edges' error also passes into the formation energies of charged states, and of those with a shallow or localised carrier.", "The remaining notes are on the crystal's structure and ground state.", "The gap in r²SCAN is typically 20 to 30% too narrow, by our tests."], "caution": "Some of these results are doubtful; see the notes after them.", "values": {"host_band_gap_eV": 5.42, "stable_charges": [2, 1], "further_charges_may_be_stable": true, "transition_levels": [{"charges": "+2/+1", "above_valence_band_eV": null, "below_conduction_band_eV": null}], "formation_energy_with_fermi_level_at_valence_band_top_eV": {"+2": -6.09, "+1": null}, "formation_energy_with_fermi_level_in_mid_gap_eV": -0.67, "growth_for_these_energies": {"favours_the_defect": "most", "chemical_potentials_from_elements_at_0_K_eV": {"Ba": -0.1}, "in_equilibrium_with": ["solid Ba₄Al₅ from the Materials Project", "solid Ba₃AlO₄ from the Materials Project"]}, "opposite_growth": {"chemical_potentials_from_elements_at_0_K_eV": {"Ba": -4.69}, "in_equilibrium_with": ["O₂ gas at 1000 K and 1 bar", "solid BaAl₂O₄ from the Materials Project"], "adds_to_formation_energy_eV": 4.59}, "unpaired_electrons": {"+2": 0, "+1": 1}}, "structure": {"cell": {"a": 6.934, "b": 8.154, "c": 9.764, "alpha": 85.05, "beta": 73.61, "gamma": 73.7}, "sites": [["Ba", "2i", 0.0485, 0.0545, 0.1945], ["Ba", "2i", 0.1764, 0.5607, 0.1523], ["Ba", "2i", 0.3032, 0.2176, 0.4627], ["Al", "2i", 0.2607, 0.7221, 0.433], ["Al", "2i", 0.3338, 0.5581, 0.7323], ["Al", "2i", 0.414, 0.1848, 0.8057], ["Al", "2i", 0.4339, 0.8225, 0.9112], ["O", "2i", 0.0386, 0.7902, 0.371], ["O", "2i", 0.2044, 0.6995, 0.6196], ["O", "2i", 0.2317, 0.382, 0.7913], ["O", "2i", 0.2809, 0.0292, 0.8796], ["O", "2i", 0.2953, 0.6813, 0.8825], ["O", "2i", 0.3101, 0.2308, 0.1939], ["O", "2i", 0.3985, 0.5183, 0.3546], ["O", "2i", 0.4162, 0.7982, 0.0947], ["O", "2i", 0.4236, 0.8656, 0.3731]], "relaxed_in": "r²SCAN", "starting_structure": "a guess, made by putting other elements into another crystal's structure, and relaxing or resizing it with learned potentials"}, "ground_state": {"method": "r²SCAN", "program": "our DFT code", "energy_above_hull_meV_per_atom": 0, "magnetic_order": "none"}, "notes_on_the_results": {"notes": ["Aligned by the mean electrostatic potential, HSE06's valence-band top lies 0.78 eV below r²SCAN's, and its conduction-band bottom 0.24 eV above r²SCAN's, whose gap is 4.40 eV with the supercell's settings. Unless it is said below, a deep level stays put while those edges move, so its depth changes by that edge's shift.", "The formation energies and levels are from single points in our DFT code with r²SCAN, at the same k-point, on the structures that VASP relaxed: the perfect cell's and the defect's at charges of +2, +1, 0, −1 and −2, and also as the trapped electron distorts it. The elements' energies are our DFT code's too, as the chemical potentials are. The structures, the spins, the orbitals that decide which states count, the band masses and the relaxation that follows a capture are VASP's. So are r²SCAN's own gap and band edges above.", "It isn't known whether the defect can turn negative.", "At a charge of +2, it has 7 O at 2.62 to 2.92 Å and 2 Al at 2.97 to 3.11 Å. At a charge of +1 the defect has the localised electron. It is shared by two Ba, which close from 4.98 to 4.60 Å and hold 39% and 17% of its orbital.", "From its element at 0 K, whatever else that would form, it costs 0.10 eV less.", "The following capture's numbers are only for information, and aren't settled, since the energy of one of its two charges isn't. At a charge of +1 the defect can capture a hole from the valence-band top, which frees 4.35 eV. The atoms then move, by 6.3 amu^½ Å in mass-weighted distance, and give 0.86 eV to phonons, so the emission peaks at 3.49 eV. Of that relaxation, 0.42 eV is the correction for the cell's size, mostly for the ions' polarisation beyond it. The motion and its forces are only those within the cell. By the forces that set off that motion, the phonons' mean energy is 47 meV, and so the Huang–Rhys factor is 18. That makes the band 0.47 eV wide at half its height in the cold, and 0.56 eV at 300 K. The two states' parabolas cross 3.6 eV up, which is the classical barrier to capture without light. Any error in HSE06's gap passes into these energies.", "These further numbers aren't settled. A state at a charge of 0 isn't counted, since this method can't put a further, loosely held electron on the same footing as the trapped first one. If it is counted, then by r²SCAN's own states, at +2, +1, 0, −1 and −2, without the trapped one, (+1/0) lies 0.49 eV inside the conduction band. A carrier in a wide orbital is counted from its band edge there, and moves with it from r²SCAN to HSE06. The energy of so spread an electron depends on the cell. At its one k-point, the perfect crystal's lowest empty level lies 0.32 eV above the conduction-band bottom.", "At a charge of +1 the electron is loosely trapped. In our tests such ones came out up to 1.1 eV deeper than in HSE06, so that charge's energy and levels aren't settled. Whether a charge more negative than +1 is stable isn't known, since that turns on an energy that this method can't give.", "These numbers aren't settled, and are only for information. With the Fermi level at the valence-band top, the formation energy came out at −1.74 eV at a charge of +1 and 3.61 eV or less at 0. A bound isn't a run's energy, but that of the next charge with a weakly bound carrier added. A localised carrier's energy is from an orbital of the distorted cell without it, and moves with its band edge from r²SCAN to HSE06. Counted from the valence-band top, the runs put the level (+2/+1) at 4.35 eV.", "O₂ is taken as no richer than at 1000 K and 1 bar, and all else is at 0 K. With the Fermi level less than 3.04 eV above the valence-band top its energy is below zero, so it would form until it had pushed the Fermi level back."]}, "run_times": {"this_property": ["Our DFT code, r²SCAN single point (32 atoms, 24 k-points): 9 s on 16 vCPUs (AMD EPYC).", "Our DFT code, r²SCAN single point, 7 runs (1 k-point): from 22 s (97 atoms, charged cell) to 2.1 min (97 atoms, spin-polarised) on 4 vCPUs (Intel Xeon), summing to 7.6 min.", "Our DFT code, HSE06 single point with band energies (32 atoms, 12 k-points, bands at 1 k-point): 2.8 min on 16 vCPUs (AMD EPYC).", "Our DFT code, r²SCAN single point with band energies (32 atoms, 48 k-points, bands at 4 k-points): 15 s on 16 vCPUs (AMD EPYC).", "Our DFT code, r²SCAN single point with band energies (32 atoms, 48 k-points, bands at 13 k-points): 2.8 min on 4 vCPUs (Intel Xeon).", "Our DFT code, r²SCAN DFPT Γ-point phonons, permittivity and Born charges with their ground state (32 atoms, 24 k-points, further k-points of its own for the field's response): 89 s on 16 vCPUs (AMD EPYC).", "pydefect, finite-size charge corrections, 24 runs: 2 to 7 s each on 4 vCPUs, summing to 73 s.", "Its runs, timed or not, include those on the perfect crystal, and any on an element, but not those behind its hull of competing phases."]}}